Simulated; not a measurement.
{"formula": "Na2BaMn(PO4)2", "space_group": "P-3m1", "property": "band gap and magnetic moments under pressure", "method": {"name": "r²SCAN+U (U = 1.7 eV on Mn), from cells of slightly less and more volume with the shape and atoms relaxed, at 0 K", "program": "dft", "known_error": "In our tests of r²SCAN on nine mostly stiff crystals without moments, the gap's dE/d ln V was on average 1.0 eV from the measured one and its dE/dP 7 meV per GPa, though a soft crystal's error per GPa can be many times that, and those tests say nothing of a magnet's slopes."}, "notes": ["The remaining notes are on the crystal's structure and ground state.", "In our tests on oxides of divalent Mn or Ni, the gap in r²SCAN with a U was mostly too narrow, by up to 1.8 eV.", "r²SCAN+U can choose the wrong magnetic order, or give one to a crystal that really has none."], "caution": "Some of these results are doubtful; see the notes after them.", "values": {"gap_slope_with_pressure_meV_per_GPa": null, "gap_slope_with_log_volume_eV": null, "least_direct_gap_slope_with_log_volume_eV": null, "log_moment_slope_with_log_volume": 0.02, "hydrostatic_bulk_modulus_GPa": 85.7}, "structure": {"cell": {"a": 5.415, "c": 7.047}, "sites": [["Na", "2d", "1/3", "2/3", 0.3164], ["Ba", "1a", 0, 0, 0], ["Mn", "1b", 0, 0, 0.5], ["P", "2d", "1/3", "2/3", 0.7681], ["O", "2d", "1/3", "2/3", 0.9846], ["O", "6i", 0.1794, 0.8206, 0.6898]], "relaxed_in": "r²SCAN+U (U = 1.7 eV on Mn)", "starting_structure": "a calculated one from the Open Quantum Materials Database"}, "ground_state": {"method": "r²SCAN+U", "program": "dft", "energy_above_hull_meV_per_atom": 2, "band_gap_eV": 4.48, "magnetic_order": "antiferromagnetic"}, "notes_on_the_results": {"notes": ["With 2% less and more volume (steps of 0.02 in ln V), and the shape and atoms relaxed, in the same magnetic order, the pressure changes by +1.80 and −1.63 GPa, which is a bulk modulus of 85.7 GPa. Each 1% of volume changes a by 0.26% and c by 0.47%.", "The r²SCAN+U gap changes by −19 meV when squeezed and by +10 meV when stretched. Those make no single slope. The squeezed side alone gives a dE/d ln V of 0.95 eV and the stretched side 0.51, and neither counts as a result.", "The least direct gap changes by −21 meV when squeezed and by +12 meV when stretched. Those make no single slope. The squeezed side alone gives a dE/d ln V of 1.04 eV and the stretched side 0.60, and neither counts as a result.", "The integral of the spin density's size, which is 0.36 μB per atom, changes by −0.04% when squeezed and by +0.03% when stretched, so d ln m/d ln V is 0.02.", "A small strain leads to a lower energy, so the structure may be unstable, and these results are for it with its symmetry kept."]}, "run_times": {"this_property": ["r²SCAN+U relaxation in a fixed cell, 7 runs (28 atoms, 120 k-points, spin-polarised): from 26 s (3 steps) to 54 s (5 steps) on 16 vCPUs (AMD EPYC), summing to 4.7 min.", "r²SCAN+U single point with band energies, 3 runs (28 atoms, 120 k-points, bands at 33 k-points, spin-polarised): 28 to 33 s each on 16 vCPUs (AMD EPYC), summing to 89 s.", "Together these used 99 vCPU-minutes."]}}